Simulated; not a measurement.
{"property": "XPS core-level shifts at a defect", "host": "germanium", "formula": "Ge", "space_group": "Fd-3m", "defect": "N on a site of Ge", "symbol": "N_Ge(+1)", "charge": 1, "series": ["Core-level shifts of the host's atoms around a guest on a site of Ge in germanium"], "method": "Every value is calculated by DFT, and not measured, in the plane-wave PAW program VASP 6.6.1. The cell has 216 sites, on the measured lattice (at 298 K, doi:10.1107/S0021889875010965), with one mean-value k-point, a cutoff of 410 eV, a finer grid for the density than usual and the PAW files Ge_GW and N. The Ge that gets a hole has Ge_d_GW instead, whose d shell is in the valence, both with the hole and without, but not in the relaxation or the table of atoms. The start is the lowest state of this charge in an earlier search of many sites, shapes and spins, in r²SCAN and HSE06. Its relaxation is in the meta-GGA r²SCAN, as a closed shell. That state's bonds, charges and core levels are used to choose at most three atoms, within 5.5 Å of the defect. On that structure, r²SCAN, the screened hybrid HSE06 and the GGA PBEsol give each one's binding energy as the difference of two total energies (ΔSCF), without and with a whole core hole. Its electron leaves the cell, the valence electrons relax, and the atoms and the other core electrons are held. The hole has no spin, and there is no spin–orbit coupling. Such an energy holds a constant of the PAW file, so only its shift is given, from a reference in the same supercell. Our own code aligns each cell with the perfect one by its far atoms' core levels, and takes out the potential of a charged defect's images, as Kumagai and Oba's point charges (Phys. Rev. B 89, 195205) in the crystal's calculated static permittivity. Bader charges are from critic2, with the smooth valence density summed in the whole density's basins, so they can differ from all-electron ones. The warm-ups start from neutral atoms' density, which in a charged cell draws a harmless warning from VASP's mixer (BRMIX).", "definitions": "A positive shift is to a higher binding energy. It's that between two peaks of one sample, with one Fermi level, in the limit of few defects. A defect that moves the Fermi level also moves all the peaks together, which isn't counted. A charged defect's own potential is counted, with no screening by free carriers or by a nearby defect of the other sign. The initial-state part is from the Kohn–Sham core level in the ground state, and the screening part is the rest, which is negative where the electrons screen the hole better than at the reference. The final state is the one that an SCF with a closed shell reached, and there are no satellites, widths or intensities. Few atoms lie beside a dilute defect, so a shift doesn't show that its peak could be seen. A small v is a vacancy.", "lab_check": "This method missed its lab check, whose mark was a mean miss of 25%. On 36 shifts of a host's atom with one or two known bonds changed, r²SCAN's mean miss was 0.63 eV, or 56% of the measured shifts' mean size (59% in HSE06 and 52% in PBEsol). Of the 34 that were measured at 0.3 eV or more, it gave 33 the right sign and 1 almost no shift, but it gave the smaller shift of Si–H in silicon the wrong sign. All are lines of O, C, Si, Ge or As, so no metal's line was checked, and none was measured at a lone defect in a bulk crystal. They are of the same bond at a surface, at an interface or in a film, where its strain, screening and charge differ. Our shift was too large in 13 of the 14 where our defect was charged (mostly O–H), and too small in 15 of the 22 where it was neutral. On 6 shifts between two forms of a guest, mostly in heavily doped or implanted samples, r²SCAN's mean miss was 2.55 eV (89%), with every sign right. Most of that miss is from two shifts in SiO₂ between forms of opposite charge, which it made about 2.5 times too large.", "known_error": "In our tests in r²SCAN, a cell about twice as large moved 35 shifts at 16 charged defects by a mean 0.02 eV (1.5% of their mean size) and at most 0.08, and 12 shifts at 6 neutral ones by a mean 0.04 eV (6%) and at most 0.15, at a deep defect in silicon. A cutoff of 600 eV with harder PAW files for the light elements moved 20 shifts by a mean 0.01 eV (0.7%). Like atoms' core levels in the perfect cells differ by up to 0.04 eV, and mostly by under 0.01, so a shift of under 0.1 eV means little. Searching 61 defects again, with three times the random moves, found a lower state at 7 of their 183 stable charges (4%).", "notes": ["With one k-point, atoms that should be alike beside a deep defect in silicon can differ in their places and shifts, and the most shifted of them is the one given. This host's narrow gap probably gives it the same error."], "lines": [{"line": "N 1s", "atom": "N1", "which": "the defect's own N", "neighbours_in_r²SCAN": "4 Ge at 2.12 to 2.13 Å", "Bader_charge_in_r²SCAN_e": -1.29, "against": "the line of N_Ge(-1) in the same crystal", "no_value": {"r²SCAN": "With the core hole, a level was partly filled."}}, {"line": "Ge 2p", "atom": "Ge2", "which": "the Ge whose bonds the defect changes most, or one of several such, which is on or near a site of its own, 2.1 Å from the nearest part of the defect", "neighbours_in_r²SCAN": "1 N at 2.12 Å and 3 Ge at 2.51 Å", "Bader_charge_in_r²SCAN_e": 0.36, "against": "the line of Ge in the perfect crystal", "note": "With the hole the lowest empty level lies only 0.03 eV in r²SCAN above the highest filled one, at this k-point, and the far atoms feel only part of the charge that they do of a hole in the perfect crystal (60% in r²SCAN). So some charge may have fallen towards that hole, or another final state may lie close by, and this shift is less sure.", "shift_eV": {"r²SCAN": 0.78, "HSE06": 0.9}, "no_value": {"PBEsol": "With the core hole, a level was partly filled."}, "agreement_between_methods": "The two methods agree on the sign. They span 0.12 eV, or 14% of their mean size.", "parts_in_r²SCAN_eV": {"initial_state": 0.77, "screening": 0.01}, "alignment_and_images_included_in_r²SCAN_eV": 0.11, "reference_sites_in_r²SCAN": [{"neighbours": "4 Ge at 2.45 Å", "Bader_charge_e": 0.0}]}], "structure_in_r²SCAN": {"shape": "One N lies on a 4-fold site of Ge, with 4 Ge at 2.12 to 2.13 Å.", "largest_force_eV_per_Å": 0.03, "triplet_above_the_closed_shell_at_this_structure_and_k_point_eV": 0.32, "references": {"N_Ge(-1)": "One N lies 0.86 Å from a 4-fold site of Ge, with 3 Ge at 1.94 to 1.95 Å."}, "primitive_cell_Å": ["0.0000 2.8289 -2.8289", "-2.8285 -2.8288 0.0000", "0.0000 2.8289 2.8289"], "supercell_matrix": [[3, 6, 3], [3, 0, 3], [3, 0, -3]], "nearest_image_Å": 17}, "run_times": ["r²SCAN relaxation in VASP, with core levels and a triplet's single point, 2 runs (216 atoms): 1,166 to 1,896 s each on 16 vCPUs (AMD EPYC).", "r²SCAN relaxation of the perfect cell in VASP, with core levels (216 atoms): 403 s on 16 vCPUs (AMD EPYC).", "r²SCAN single point in VASP, and its Bader charges in critic2, 3 runs (216 atoms): 897 to 1,323 s each on 16 vCPUs (AMD EPYC, Intel Xeon).", "r²SCAN single points without a core hole and with each, in VASP, from a semilocal warm-up, 4 runs (216 atoms): 1,184 to 2,818 s each on 16 vCPUs (AMD EPYC).", "HSE06 single point without a core hole, in VASP, from a semilocal warm-up, 3 runs (216 atoms): 1,335 to 2,053 s each on 16 vCPUs (AMD EPYC, Intel Xeon).", "HSE06 single point with a core hole, in VASP, from a semilocal warm-up, 2 runs (216 atoms): 1,995 to 2,276 s each on 16 vCPUs (AMD EPYC).", "PBEsol single points without a core hole and with each, in VASP, from a semilocal warm-up, 2 runs (216 atoms): 379 to 633 s each on 16 vCPUs (AMD EPYC).", "PBEsol single point without a core hole, in VASP, from a semilocal warm-up (216 atoms): 180 s on 16 vCPUs (AMD EPYC)."]}